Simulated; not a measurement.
{"series": "A molecule breaks one of a surface atom's bonds (the proton's relay: none; the surface: Si(100)-(2×1), with one H on each dimer atom; the site: 1; the bond: to *Si (a back bond); the atom's end groups: H; the atom's bonds to the solid: 3; the reacting element: Sn)", "what_changes": "the etchant", "about": "These values are gathered from the members' own records, and the series may have further members that aren't given here. A pair of members is compared in the methods that have both. The methods disagree on it if two put it in opposite orders, each by more than any stated margin, and it's otherwise too close to tell if one is within that margin. Signs are counted likewise. A percentage is null where the mean size is within the margin. Agreement between methods doesn't show that they're right.", "quantities": [{"quantity": "the reaction energy, in eV"}, {"quantity": "the adsorption energy, in eV", "methods_and_checks": ["Plane-wave PAW DFT on slabs in VASP 6.6.1, with no zero-point terms. A learned potential proposed the structures, r²SCAN+rVV10 converged them, and any other method is a single point on those. Where 17 saddles from the same search were set against experiments, mostly for small molecules on silicon and metals, r²SCAN+rVV10's energy from the gas was off by 0.38 eV on average (70% of their mean size), and too low in 16. Against seven measured activation energies of eliminations from silanes, halodisilanes and germanes in the gas, r²SCAN+rVV10 with zero-point terms was off by 0.18 eV on average (8%), and missed our mark on the changes between like reactions (0.28 eV off, or about 100% of their mean size). On those molecules ωB97M-V (7%) and CCSD(T) (5%) met our marks. The highest step of one atom's removal didn't predict the measured activation energies of eight whole etches of Si and SiO₂, and missed our mark. Three of those, all by halogens or their atoms, had a stage for which no path to a stable product was found, and the other five were off by 0.8 eV on average (about 80%). These checks, and any counts of repeated searches, are from calculations in our DFT code, another code. The quickest 26 of 28 steps that were searched afresh in both codes had the same sort of outcome, though in one a search found only a part of the path. Their r²SCAN+rVV10 barriers and other energies differed by a mean 0.018 eV (under 2%), and by at most 0.05 eV but for two reaction energies (0.13 and 0.28 eV), whose searches probably found different products. The other 2 weren't compared. RPBE has no dispersion term, so can put a state that dispersion binds, as it does a large adsorbed molecule, far too high. The methods' agreement is therefore also counted without it."], "members": [{"member": "HCl", "note": "Its own record lists a doubt.", "r²SCAN+rVV10": -0.18, "HSE06-D3(BJ)": -0.23, "rev-vdW-DF2": -0.19, "RPBE": 0.12}, {"member": "H₂O₂", "note": "Its own record lists a doubt.", "r²SCAN+rVV10": -0.33, "HSE06-D3(BJ)": -0.28, "rev-vdW-DF2": -0.29, "RPBE": 0.12}], "agreement": {"margin": 0.03, "all methods but RPBE": {"on_each_member's_sign": {"agree": 2, "disagree": 0}, "on_each_pair's_order": {"agree": 1, "disagree": 0}}, "all methods": {"on_each_member's_sign": {"agree": 0, "disagree": 2}, "on_each_pair's_order": {"agree": 0, "disagree": 0, "too_close_to_tell": 1}}, "HSE06-D3(BJ) against r²SCAN+rVV10": {"on_each_member's_sign": {"agree": 2, "disagree": 0}, "on_each_pair's_order": {"agree": 1, "disagree": 0}, "mean_difference": 0.0, "mean_absolute_difference_as_percent_of_the_mean_size": 19.6, "mean_absolute_difference_in_changes_between_members_as_percent_of_their_mean_size": 66.7}, "rev-vdW-DF2 against r²SCAN+rVV10": {"on_each_member's_sign": {"agree": 2, "disagree": 0}, "on_each_pair's_order": {"agree": 1, "disagree": 0}, "mean_difference": 0.015, "mean_absolute_difference_as_percent_of_the_mean_size": 9.8, "mean_absolute_difference_in_changes_between_members_as_percent_of_their_mean_size": 33.3}, "RPBE against r²SCAN+rVV10": {"on_each_member's_sign": {"agree": 0, "disagree": 2}, "on_each_pair's_order": {"agree": 0, "disagree": 0, "too_close_to_tell": 1}, "mean_difference": 0.375, "mean_absolute_difference_as_percent_of_the_mean_size": 147.1, "mean_absolute_difference_in_changes_between_members_as_percent_of_their_mean_size": 100.0}}}]}